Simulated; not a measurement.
{"material": "amorphous SiO₂/largely crystalline HfO₂ with an oxide layer of P, at 3.6×10¹⁴ cations/cm²", "family": "thinner and thicker dipole layers between amorphous silica and largely crystalline hafnia", "design": {"dopant": "P", "codopant": null, "share": 50, "cations": 4}, "added_cations_1e14_per_cm2": {"P": 3.63}, "method": "Learned potentials made this structure. NEP89 quenched the two films, and PET-MAD relaxed them, and then, with every mass set to 25 u, melted the middle of the stack at 5000 K, held it at 3200 K for 4.5 ps, cooled it to 1400 K in 9 ps and then to 100 K, and relaxed it. r²SCAN at 500 eV (PAW, Γ point, dipole correction) then relaxed it for up to 12 steps, towards 0.12 eV/Å. Atoms tagged 0 stayed where the potentials put them, and those tagged 2 moved as one body. The undoped stacks' and crystalline oxides' values were calculated beforehand in the DFT code, with the same PAW files. A threshold shift is the vacuum step of a blank, which is the same stack with a layer of HfO₂, less this stack's. In trials with P alone, at eight cations a cell, no chain of bonds joined the silica to the hafnia in 3 of 16 cells. The shift of such a cell is that of two separate faces with the oxide between them, and not of a bonded gate stack. The blank's layer has as many cations as this one. What HSE06 adds to the blank is taken from a blank with eight. No cell was tested for whether bonds still join the silica to the hafnia.", "check_against_measurements": "At this dose the method failed its check. With La, Al and Y, mean shifts from the blank were 0.165 V off, where predicting no shift gives 0.166, though the three came out in the measured order. From the stack with no layer, which wasn't the check's zero, they were 0.05 V off. The measured values were interpolated or scaled from other doses, and the other elements and quantities are unchecked at this one. No measured shift was compared for P.", "limits": "There is no silicon channel, gate metal or fixed charge, and the layer was put at the interface by hand. The potentials have no explicit long-range electrostatics. PET-MAD's energies favour large dipoles more than r²SCAN's do, so it probably exaggerates differences between layers. The slab's free faces can set its gap. The melt's height is fixed by an assumed volume for each oxide, which the added thickness mostly repeats.", "note": "This is one small glass. Its step scatters from glass to glass by 0.6 to 1.2 V, depending on the layer, so only the mean of many is a prediction. A state's shares are as the DFT code divides it among the atoms, and another division would give other shares.", "zero_of_the_shifts": "The blank only adds HfO₂ to HfO₂, which should shift nothing, yet its vacuum step lies 0.21 ± 0.05 V from that of the stack with no layer, for an unknown cause. So the zero of these shifts is unsure by about that much, and those from the blank were mostly more negative than the measured ones.", "threshold_shift_of_all_cells_V": {"mean": -0.43, "standard_error": 0.091, "cells": 123, "mean_from_the_stack_with_no_layer": -0.207}, "r2SCAN": {"vacuum_step_hafnia_less_silica_eV": -0.994, "slab_gap_eV": 4.494, "highest_filled_state_shares": {"Si": 0.0, "O": 0.95, "Hf": 0.05, "P": 0.0}, "lowest_empty_state_shares": {"Si": 0.0, "O": 0.39, "Hf": 0.61, "P": 0.0}, "threshold_shift_V": -0.826, "largest_force_left_eV_per_angstrom": 0.16, "dopants": {"P": {"effective_coordination_number": 3.86, "oxygen_bond_angstrom": 1.541, "share_of_its_oxygens_on_Si": 0.0, "share_of_its_oxygens_on_Hf": 0.79}}, "Si_O_Si_bridges": 48, "oxygens_on_one_Si": 0, "O_O_bonds": 0}, "structure_from_the_learned_potentials": {"cell_angstrom": [10.5, 10.5, 28.0], "elements": "Si Si Si O O O O O Si O O O O O O O O O Si O Si O O O Si O O O O O Si O Si O O Si Si O Si Si Si O O O Si O O O Si O O Si O Si Si O O O O O O O O Si O O O Si Si O Si Si Hf O O Hf Hf O Hf O O O O O O Hf O Hf O Hf Hf O O Hf Hf O O O O Hf O O Hf O O O O Hf Hf Hf O Hf O O O O O Hf O O O O O Hf O Hf Hf O Hf O O O Hf O Hf O O O O O Hf O O O O O O O P P O O O O P O O P", "tags": "10100011001001011011010010101011010110001111011001101101000110010101100012212221222112122222121212221112112111221111212111212122111122222121112111111111111111", "positions_angstrom": [[4.94, 8.13, 11.097], [5.356, 6.507, 5.628], [5.491, 1.67, 8.979], [4.18, 5.397, 5.467], [1.628, 4.806, 5.396], [1.114, 8.47, 7.562], [4.597, 2.481, 10.06], [4.78, 3.952, 12.201], [8.049, 5.33, 5.84], [6.78, 2.412, 8.293], [0.075, 1.529, 12.283], [6.089, 2.103, 5.776], [2.906, 4.525, 7.691], [2.855, 2.097, 12.134], [0.042, 10.028, 5.764], [8.725, 3.144, 11.339], [4.96, 6.701, 11.891], [6.75, 5.894, 5.035], [2.941, 5.594, 8.904], [5.892, 9.24, 11.814], [1.043, 8.726, 5.97], [5.475, 7.966, 9.57], [2.514, 9.02, 5.411], [9.442, 9.755, 8.096], [0.354, 1.781, 9.244], [4.476, 9.098, 7.314], [3.382, 8.601, 10.968], [7.927, 3.803, 6.348], [1.762, 10.132, 12.256], [8.487, 1.21, 6.545], [9.678, 4.176, 10.509], [1.63, 1.232, 10.08], [0.017, 8.71, 8.72], [10.451, 5.105, 11.6], [3.513, 2.834, 5.754], [1.6, 1.166, 11.709], [9.13, 1.564, 11.434], [0.571, 7.324, 5.31], [4.574, 1.642, 6.128], [4.758, 7.742, 8.148], [4.389, 2.457, 11.681], [9.527, 1.116, 9.929], [6.126, 0.443, 9.853], [5.391, 1.318, 12.252], [0.358, 5.767, 5.749], [0.265, 3.354, 9.602], [0.869, 9.176, 10.005], [5.62, 6.753, 7.211], [9.351, 6.058, 8.274], [1.592, 5.847, 9.777], [8.853, 5.024, 9.415], [4.083, 9.208, 5.734], [4.082, 5.172, 9.974], [1.312, 5.949, 11.386], [9.804, 0.37, 6.968], [9.672, 7.401, 9.1], [4.896, 7.964, 5.009], [0.142, 5.61, 7.369], [4.504, 1.344, 7.732], [7.898, 0.623, 11.904], [2.612, 5.354, 12.144], [0.369, 1.413, 7.672], [4.37, 0.25, 5.31], [4.148, 5.316, 11.597], [9.456, 5.36, 5.013], [1.16, 7.479, 11.9], [3.315, 7.041, 8.315], [1.807, 8.824, 11.278], [6.352, 0.264, 11.464], [8.207, 6.273, 7.16], [3.06, 4.377, 6.068], [7.349, 2.369, 6.757], [6.206, 7.61, 16.989], [9.89, 5.186, 22.935], [6.393, 7.993, 22.99], [8.312, 9.267, 18.919], [1.143, 9.144, 22.559], [9.892, 10.436, 22.936], [8.14, 3.894, 22.564], [7.892, 3.231, 18.036], [1.142, 7.674, 21.169], [1.14, 5.15, 20.977], [2.89, 5.187, 22.93], [4.548, 3.618, 17.841], [1.732, 6.222, 17.031], [2.892, 1.311, 21.46], [8.481, 4.959, 15.064], [8.143, 9.143, 22.564], [6.388, 2.744, 22.991], [6.391, 1.307, 21.466], [1.141, 3.894, 22.558], [8.139, 2.423, 21.177], [4.493, 6.711, 17.434], [2.892, 6.561, 21.46], [8.299, 5.364, 18.788], [4.65, 10.4, 20.978], [6.1, 9.098, 18.505], [2.892, 7.997, 22.986], [4.647, 5.151, 20.979], [4.642, 3.894, 22.561], [2.894, 1.052, 19.372], [8.046, 7.559, 18.008], [1.252, 10.247, 18.909], [8.142, 7.674, 21.174], [8.444, 0.01, 17.354], [9.865, 4.03, 19.375], [8.141, 5.147, 20.98], [3.125, 8.123, 16.415], [0.767, 0.392, 15.318], [2.761, 2.434, 16.8], [4.644, 7.675, 21.172], [9.889, 1.308, 21.463], [4.897, 8.781, 16.011], [1.125, 0.943, 17.243], [9.18, 10.362, 14.937], [0.54, 5.214, 15.027], [8.141, 10.398, 20.981], [6.172, 2.42, 17.328], [6.391, 5.184, 22.938], [1.355, 3.452, 17.914], [6.39, 6.07, 19.409], [2.812, 5.998, 19.393], [1.14, 10.4, 20.976], [9.931, 2.57, 18.064], [9.895, 7.996, 22.987], [4.604, 10.489, 18.738], [4.645, 9.144, 22.561], [1.139, 2.423, 21.169], [0.947, 5.288, 18.837], [2.765, 4.252, 15.742], [6.115, 1.332, 19.108], [9.928, 6.477, 19.404], [6.393, 6.558, 21.464], [4.642, 2.425, 21.171], [9.891, 6.559, 21.462], [6.392, 10.434, 22.939], [2.893, 10.437, 22.929], [2.102, 1.763, 15.053], [2.89, 2.747, 22.984], [4.401, 1.183, 17.062], [4.602, 5.319, 18.848], [2.898, 9.166, 18.211], [9.892, 2.746, 22.988], [9.765, 5.188, 17.141], [6.271, 3.79, 15.498], [6.992, 5.486, 17.112], [9.554, 7.246, 15.55], [9.495, 1.917, 16.094], [8.466, 0.729, 15.972], [6.942, 5.128, 15.59], [1.764, 9.292, 15.545], [10.242, 9.018, 18.911], [7.049, 1.239, 15.785], [6.37, 6.424, 15.054], [9.693, 5.806, 15.712], [10.058, 1.142, 19.364], [2.736, 6.638, 14.899], [2.005, 5.549, 15.646]]}, "structure_after_r2SCAN": {"cell_angstrom": [10.5, 10.5, 28.0], "elements": "Si Si Si O O O O O Si O O O O O O O O O Si O Si O O O Si O O O O O Si O Si O O Si Si O Si Si Si O O O Si O O O Si O O Si O Si Si O O O O O O O O Si O O O Si Si O Si Si Hf O O Hf Hf O Hf O O O O O O Hf O Hf O Hf Hf O O Hf Hf O O O O Hf O O Hf O O O O Hf Hf Hf O Hf O O O O O Hf O O O O O Hf O Hf Hf O Hf O O O Hf O Hf O O O O O Hf O O O O O O O P P O O O O P O O P", "tags": "10100011001001011011010010101011010110001111011001101101000110010101100012212221222112122222121212221112112111221111212111212122111122222121112111111111111111", "positions_angstrom": [[4.947, 8.134, 11.087], [5.356, 6.507, 5.628], [5.494, 1.662, 8.978], [4.18, 5.397, 5.467], [1.628, 4.806, 5.396], [1.114, 8.47, 7.562], [4.586, 2.463, 10.051], [4.782, 3.94, 12.174], [8.049, 5.33, 5.84], [6.78, 2.412, 8.293], [0.08, 1.524, 12.222], [6.089, 2.103, 5.776], [2.906, 4.525, 7.691], [2.854, 2.095, 12.123], [0.042, 10.028, 5.764], [8.715, 3.135, 11.317], [4.921, 6.717, 11.89], [6.75, 5.894, 5.035], [2.941, 5.593, 8.906], [5.892, 9.237, 11.81], [1.043, 8.726, 5.97], [5.482, 7.96, 9.564], [2.514, 9.02, 5.411], [9.442, 9.755, 8.096], [0.359, 1.774, 9.245], [4.476, 9.098, 7.314], [3.395, 8.646, 10.924], [7.927, 3.803, 6.348], [1.791, 10.112, 12.286], [8.487, 1.21, 6.545], [9.673, 4.17, 10.501], [1.636, 1.199, 10.073], [0.017, 8.71, 8.72], [10.431, 5.118, 11.58], [3.513, 2.834, 5.754], [1.597, 1.182, 11.7], [9.126, 1.558, 11.415], [0.571, 7.324, 5.31], [4.574, 1.642, 6.128], [4.758, 7.742, 8.148], [4.397, 2.447, 11.672], [9.522, 1.117, 9.903], [6.13, 0.437, 9.848], [5.407, 1.318, 12.238], [0.358, 5.767, 5.749], [0.283, 3.344, 9.62], [0.864, 9.195, 10.004], [5.62, 6.753, 7.211], [9.351, 6.058, 8.274], [1.577, 5.87, 9.75], [8.854, 5.006, 9.394], [4.083, 9.208, 5.734], [4.082, 5.176, 9.973], [1.293, 5.952, 11.36], [9.804, 0.37, 6.968], [9.675, 7.401, 9.1], [4.896, 7.964, 5.009], [0.142, 5.61, 7.369], [4.504, 1.344, 7.732], [7.909, 0.602, 11.88], [2.582, 5.324, 12.08], [0.369, 1.413, 7.672], [4.37, 0.25, 5.31], [4.138, 5.312, 11.605], [9.456, 5.36, 5.013], [1.186, 7.488, 11.887], [3.315, 7.041, 8.315], [1.823, 8.812, 11.236], [6.361, 0.257, 11.459], [8.207, 6.273, 7.16], [3.06, 4.377, 6.068], [7.349, 2.369, 6.757], [7.407, 6.437, 16.387], [11.064, 3.996, 22.366], [7.567, 6.803, 22.422], [9.48, 8.138, 18.333], [2.317, 7.954, 21.99], [11.066, 9.246, 22.367], [9.314, 2.703, 21.995], [9.037, 2.072, 17.488], [2.316, 6.484, 20.6], [2.314, 3.96, 20.408], [4.064, 3.996, 22.362], [5.748, 2.444, 17.313], [2.89, 5.055, 16.496], [4.066, 0.12, 20.892], [9.68, 3.741, 14.502], [9.317, 7.953, 21.995], [7.562, 1.553, 22.422], [7.564, 0.117, 20.897], [2.315, 2.704, 21.99], [9.313, 1.232, 20.608], [5.677, 5.566, 16.864], [4.066, 5.37, 20.892], [9.467, 4.165, 18.219], [5.824, 9.209, 20.409], [7.277, 7.942, 17.895], [4.066, 6.806, 22.417], [5.821, 3.96, 20.41], [5.816, 2.704, 21.992], [4.056, -0.104, 18.772], [9.235, 6.452, 17.386], [2.404, 9.07, 18.331], [9.316, 6.483, 20.606], [9.696, -0.987, 16.859], [11.019, 2.831, 18.806], [9.314, 3.957, 20.412], [4.34, 6.973, 15.81], [2.008, -0.775, 14.67], [3.934, 1.225, 16.33], [5.818, 6.484, 20.604], [11.063, 0.118, 20.895], [6.102, 7.599, 15.394], [2.253, -0.267, 16.656], [10.39, 9.206, 14.444], [1.749, 3.95, 14.522], [9.315, 9.208, 20.412], [7.346, 1.237, 16.762], [7.565, 3.994, 22.369], [2.503, 2.263, 17.379], [7.567, 4.916, 18.82], [3.989, 4.818, 18.825], [2.314, 9.209, 20.408], [11.082, 1.369, 17.496], [11.068, 6.805, 22.418], [5.781, 9.311, 18.171], [5.819, 7.954, 21.993], [2.313, 1.233, 20.601], [2.11, 4.093, 18.287], [3.976, 3.07, 15.285], [7.3, 0.14, 18.548], [11.091, 5.286, 18.834], [7.567, 5.367, 20.896], [5.816, 1.234, 20.603], [11.065, 5.369, 20.894], [7.566, 9.244, 22.371], [4.067, 9.246, 22.361], [3.339, 0.623, 14.57], [4.063, 1.556, 22.416], [5.608, -0.009, 16.507], [5.776, 4.166, 18.274], [4.066, 8.015, 17.589], [11.066, 1.555, 22.419], [10.928, 4.014, 16.587], [7.461, 2.617, 14.915], [8.184, 4.328, 16.519], [10.788, 6.016, 14.908], [10.649, 0.865, 15.479], [9.685, -0.367, 15.418], [8.142, 3.949, 15.001], [3.058, 8.157, 14.809], [11.399, 7.845, 18.378], [8.244, 0.057, 15.222], [7.587, 5.237, 14.439], [10.893, 4.584, 15.142], [11.263, -0.028, 18.821], [3.938, 5.416, 14.379], [3.192, 4.345, 15.146]]}, "run_times": ["melt and quench of 2 cells with the learned potential PET-MAD, 64 runs (158 atoms): 2,179 to 6,415 s each on 4 vCPUs (AMD EPYC, Intel Xeon).", "r²SCAN relaxation, 128 runs (158 atoms): 103 to 735 s each on 16 vCPUs (AMD EPYC, Intel Xeon).", "HSE06 single point, 4 runs (158 atoms): 361 to 470 s each on 16 vCPUs (AMD EPYC)."]}